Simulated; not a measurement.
{"material": "amorphous SiO₂/largely crystalline HfO₂ with an oxide layer of 75% Mg and 25% Li", "family": "dipole layers between amorphous silica and largely crystalline hafnia", "design": {"dopant": "Mg", "codopant": "Li", "share": 25}, "added_cations_1e14_per_cm2": {"Li": 1.81, "Mg": 5.44}, "method": "Learned potentials made this structure. NEP89 quenched the two films, and PET-MAD relaxed them, and then, with every mass set to 25 u, melted the middle of the stack at 5000 K, held it at 3200 K for 4.5 ps, cooled it to 1400 K in 9 ps and then to 100 K, and relaxed it. r²SCAN at 500 eV (PAW, Γ point, dipole correction) then relaxed it for up to 12 steps, towards 0.12 eV/Å. Atoms tagged 0 stayed where the potentials put them, and those tagged 2 moved as one body. The undoped stacks' and crystalline oxides' values were calculated beforehand in the DFT code, with the same PAW files. A threshold shift is the vacuum step of a blank, which is the same stack with a layer of HfO₂, less this stack's.", "check_against_measurements": "This method missed its check: for six elements, differences between mean shifts were 0.32 V off, where 0.25 was allowed and predicting no change gives 0.44. That supports a large change's direction, and not its size. The other quantities are unchecked. No measured shift was compared for Li.", "limits": "There is no silicon channel, gate metal or fixed charge, and the layer was put at the interface by hand. The potentials have no explicit long-range electrostatics. PET-MAD's energies favour large dipoles more than r²SCAN's do, so it probably exaggerates differences between layers. The slab's free faces can set its gap. The melt's height is fixed by an assumed volume for each oxide, which the added thickness mostly repeats.", "note": "This is one small glass. Its step scatters from glass to glass by 0.6 to 1.2 V, depending on the layer, so only the mean of many is a prediction. A state's shares are as the DFT code divides it among the atoms, and another division would give other shares.", "zero_of_the_shifts": "The blank only adds HfO₂ to HfO₂, which should shift nothing, yet its vacuum step lies 0.26 ± 0.05 V from that of the stack with no layer, for an unknown cause. So the zero of these shifts is unsure by about that much, and those from the blank were mostly more negative than the measured ones.", "threshold_shift_of_all_cells_V": {"mean": -0.521, "standard_error": 0.086, "cells": 126, "mean_from_the_stack_with_no_layer": -0.262}, "r2SCAN": {"vacuum_step_hafnia_less_silica_eV": -2.475, "slab_gap_eV": 3.317, "highest_filled_state_shares": {"O": 0.94, "Si": 0.03, "Hf": 0.01, "Mg": 0.02, "Li": 0.0}, "lowest_empty_state_shares": {"O": 0.4, "Si": 0.0, "Hf": 0.6, "Mg": 0.0, "Li": 0.0}, "threshold_shift_V": 0.798, "largest_force_left_eV_per_angstrom": 0.217, "dopants": {"Li": {"effective_coordination_number": 2.69, "oxygen_bond_angstrom": 1.936, "share_of_its_oxygens_on_Si": 0.5, "share_of_its_oxygens_on_Hf": 0.5}, "Mg": {"effective_coordination_number": 3.67, "oxygen_bond_angstrom": 1.985, "share_of_its_oxygens_on_Si": 0.65, "share_of_its_oxygens_on_Hf": 0.53}}, "Si_O_Si_bridges": 43, "oxygens_on_one_Si": 11, "O_O_bonds": 0}, "structure_from_the_learned_potentials": {"cell_angstrom": [10.5, 10.5, 28.0], "elements": "O O O O Si O O Si Si Si O O Si O O O O Si Si O O O O O Si Si O Si O O O O O Si Si Si O Si Si Si Si O O O O O O Si O O O O O O O O O O Si Si Si O O Si O O Si O O O Si O O O Hf O O Hf O O O Hf O O Hf O Hf Hf O O O O Hf Hf Hf O O O Hf Hf O O O O O O O Hf Hf Hf Hf O O Hf Hf O O O O Hf O O Hf Hf O Hf O Hf O O O Hf O O O O O O Hf O O O O O Mg O O O Li Mg Mg Mg O Li O O Mg Mg O", "tags": "010010111110011101101110100110101000000001110010011010100001000001101110212112121222212221121112211222222211111112221111121121121212121222221211111111111111111", "positions_angstrom": [[6.782, 2.084, 7.482], [9.52, 8.165, 10.736], [2.41, 1.189, 8.28], [6.141, 0.869, 5.243], [0.246, 5.993, 14.636], [6.708, 7.78, 6.511], [5.658, 5.404, 11.722], [9.391, 2.132, 11.305], [10.149, 4.876, 9.785], [5.543, 9.027, 12.762], [0.526, 5.182, 13.246], [4.824, 8.987, 5.364], [7.979, 6.825, 6.929], [4.91, 2.293, 11.795], [4.657, 6.36, 9.567], [9.816, 7.311, 14.306], [10.348, 5.186, 8.165], [2.507, 0.389, 9.7], [8.535, 7.281, 9.88], [9.706, 1.882, 7.885], [1.642, 1.014, 10.868], [10.437, 1.811, 12.528], [8.814, 5.695, 10.16], [5.014, 4.557, 7.68], [5.213, 0.933, 10.962], [10.426, 5.354, 6.549], [1.465, 5.712, 6.097], [1.592, 5.673, 12.093], [2.128, 9.32, 9.348], [2.702, 5.34, 8.375], [0.937, 5.451, 10.616], [10.083, 3.88, 5.993], [9.886, 3.38, 10.352], [9.359, 0.531, 8.719], [7.016, 2.098, 5.87], [4.957, 0.007, 5.971], [5.346, 5.989, 5.421], [6.513, 0.741, 8.34], [1.21, 9.049, 8.003], [5.143, 7.518, 6.031], [9.977, 2.309, 6.339], [6.978, 7.422, 10.341], [7.935, 2.257, 11.971], [1.794, 7.288, 12.338], [9.336, 6.486, 6.054], [7.905, 10.429, 8.358], [3.981, 0.171, 10.296], [2.366, 6.455, 7.248], [0.948, 1.643, 6.004], [5.953, 10.458, 12.007], [6.191, 1.316, 9.774], [7.331, 5.355, 7.118], [9.856, 5.041, 15.702], [8.602, 1.874, 5.53], [4.154, 3.86, 10.191], [1.222, 7.476, 7.793], [6.362, 3.542, 5.47], [3.753, 7.246, 6.894], [2.174, 0.802, 6.684], [5.61, 6.77, 10.798], [5.979, 4.816, 6.399], [10.334, 9.829, 8.278], [5.356, 10.391, 7.569], [4.13, 4.898, 8.996], [1.809, 9.721, 6.656], [4.869, 7.973, 11.614], [4.402, 4.079, 11.863], [3.577, 0.885, 5.863], [9.406, 0.861, 10.279], [7.792, 7.213, 17.041], [1.312, 0.895, 12.51], [8.545, 7.534, 8.249], [7.624, 5.628, 20.931], [9.556, 4.212, 18.642], [2.372, 6.747, 21.227], [4.223, 9.352, 13.604], [0.559, 6.792, 17.395], [9.374, 1.496, 21.228], [7.853, 9.779, 16.826], [7.622, 8.154, 20.738], [3.722, 1.692, 16.883], [4.122, 4.163, 22.327], [4.114, 2.907, 20.744], [5.872, 8.12, 22.69], [2.372, 1.498, 21.229], [8.164, 2.042, 16.835], [5.874, 6.746, 21.222], [4.121, 9.412, 22.325], [2.375, 5.313, 22.757], [2.51, 1.408, 13.41], [0.99, 9.824, 12.884], [0.619, 8.153, 20.741], [7.528, 8.579, 18.573], [2.155, 0.383, 17.084], [5.883, 6.034, 17.037], [5.875, 5.312, 22.751], [0.62, 2.904, 20.746], [6.293, 6.389, 15.198], [6.44, 2.375, 13.33], [5.873, 1.496, 21.227], [9.373, 2.868, 22.699], [2.37, 8.12, 22.697], [5.872, 0.06, 22.754], [2.373, 0.062, 22.755], [4.122, 0.381, 20.935], [7.622, 2.904, 20.743], [2.038, 4.198, 18.056], [9.248, 5.859, 17.544], [7.726, 2.998, 18.57], [0.646, 2.928, 18.655], [4.19, 8.403, 18.693], [4.399, 4.671, 17.366], [4.974, 3.877, 13.42], [0.622, 9.409, 22.326], [7.623, 9.408, 22.324], [9.373, 0.059, 22.755], [7.446, 3.833, 14.194], [9.312, 9.548, 18.997], [5.921, 6.981, 18.995], [9.37, 0.372, 17.45], [9.314, 7.051, 19.162], [7.623, 0.379, 20.937], [2.504, 5.977, 17.174], [3.976, 2.918, 18.355], [9.372, 8.117, 22.693], [0.599, 8.365, 18.65], [2.432, 6.978, 19.062], [7.624, 4.162, 22.324], [5.768, 9.564, 18.576], [9.372, 5.311, 22.753], [2.479, 9.507, 18.563], [0.623, 4.16, 22.33], [2.333, 1.772, 19.108], [5.872, 2.871, 22.695], [4.118, 7.265, 17.011], [0.623, 0.377, 20.936], [0.625, 5.626, 20.937], [2.371, 2.871, 22.7], [9.375, 6.745, 21.224], [4.114, 8.156, 20.741], [9.328, 1.698, 19.111], [4.122, 5.63, 20.936], [5.863, 2.294, 18.891], [2.686, 9.934, 15.548], [7.794, 7.794, 14.968], [0.526, 1.727, 17.038], [2.985, 4.855, 12.182], [7.407, 4.622, 17.381], [2.948, 8.122, 10.911], [8.591, 3.528, 15.59], [6.267, 5.301, 13.664], [3.926, 0.646, 14.503], [0.408, 9.636, 17.052], [6.575, 0.633, 16.275], [1.756, 6.202, 15.3], [6.849, 8.441, 13.444], [10.418, 8.266, 12.395], [2.39, 8.8, 13.911], [5.83, 1.163, 14.7]]}, "structure_after_r2SCAN": {"cell_angstrom": [10.5, 10.5, 28.0], "elements": "O O O O Si O O Si Si Si O O Si O O O O Si Si O O O O O Si Si O Si O O O O O Si Si Si O Si Si Si Si O O O O O O Si O O O O O O O O O O Si Si Si O O Si O O Si O O O Si O O O Hf O O Hf O O O Hf O O Hf O Hf Hf O O O O Hf Hf Hf O O O Hf Hf O O O O O O O Hf Hf Hf Hf O O Hf Hf O O O O Hf O O Hf Hf O Hf O Hf O O O Hf O O O O O O Hf O O O O O Mg O O O Li Mg Mg Mg O Li O O Mg Mg O", "tags": "010010111110011101101110100110101000000001110010011010100001000001101110212112121222212221121112211222222211111112221111121121121212121222221211111111111111111", "positions_angstrom": [[6.782, 2.084, 7.482], [9.458, 8.33, 10.673], [2.41, 1.189, 8.28], [6.141, 0.869, 5.243], [0.32, 6.63, 14.536], [6.708, 7.78, 6.511], [5.61, 5.591, 11.665], [9.36, 2.171, 11.282], [10.079, 4.902, 9.772], [5.369, 9.027, 12.627], [0.623, 5.485, 13.41], [4.824, 8.987, 5.364], [7.979, 6.825, 6.929], [5.077, 2.473, 11.856], [4.664, 6.393, 9.456], [9.789, 7.783, 14.03], [10.348, 5.186, 8.165], [2.505, 0.417, 9.691], [8.504, 7.375, 9.869], [9.706, 1.882, 7.885], [1.509, 0.975, 10.78], [10.484, 1.976, 12.473], [8.807, 5.803, 10.188], [5.014, 4.557, 7.68], [5.245, 1.083, 11.014], [10.426, 5.354, 6.549], [1.465, 5.712, 6.097], [1.565, 5.798, 12.059], [2.182, 9.336, 9.326], [2.702, 5.34, 8.375], [0.868, 5.338, 10.672], [10.083, 3.88, 5.993], [9.71, 3.414, 10.286], [9.359, 0.531, 8.719], [7.016, 2.098, 5.87], [4.957, 0.007, 5.971], [5.346, 5.989, 5.421], [6.513, 0.741, 8.34], [1.21, 9.049, 8.003], [5.143, 7.518, 6.031], [9.977, 2.309, 6.339], [6.934, 7.548, 10.281], [7.958, 2.258, 12.068], [1.698, 7.414, 12.09], [9.336, 6.486, 6.054], [7.905, 10.429, 8.358], [3.944, 0.411, 10.37], [2.366, 6.455, 7.248], [0.948, 1.643, 6.004], [5.834, 10.505, 12.064], [6.229, 1.312, 9.795], [7.331, 5.355, 7.118], [9.963, 5.823, 15.731], [8.602, 1.874, 5.53], [4.133, 3.931, 10.248], [1.222, 7.476, 7.793], [6.362, 3.542, 5.47], [3.753, 7.246, 6.894], [2.174, 0.802, 6.684], [5.549, 6.905, 10.679], [5.979, 4.816, 6.399], [10.334, 9.829, 8.278], [5.356, 10.391, 7.569], [4.13, 4.898, 8.996], [1.809, 9.721, 6.656], [4.695, 8.111, 11.4], [4.413, 4.272, 11.896], [3.577, 0.885, 5.863], [9.359, 0.878, 10.29], [7.802, 8.172, 16.848], [1.348, 1.047, 12.43], [8.545, 7.534, 8.249], [7.654, 6.648, 20.821], [9.618, 5.16, 18.574], [2.402, 7.768, 21.118], [4.167, 9.357, 13.633], [0.571, 7.737, 17.293], [9.404, 2.516, 21.119], [7.825, 10.838, 16.859], [7.652, 9.175, 20.629], [3.841, 2.537, 16.885], [4.152, 5.184, 22.218], [4.144, 3.927, 20.635], [5.903, 9.14, 22.581], [2.402, 2.519, 21.119], [8.311, 3.092, 16.733], [5.904, 7.766, 21.113], [4.152, 10.433, 22.216], [2.405, 6.334, 22.648], [2.629, 1.635, 13.147], [1.042, 10.028, 12.976], [0.65, 9.174, 20.632], [7.56, 9.543, 18.421], [2.238, 1.284, 16.911], [5.871, 6.923, 17.011], [5.906, 6.332, 22.641], [0.651, 3.925, 20.637], [6.455, 6.687, 15.214], [6.542, 2.738, 13.396], [5.904, 2.516, 21.118], [9.404, 3.889, 22.589], [2.4, 9.141, 22.587], [5.903, 1.08, 22.644], [2.404, 1.082, 22.645], [4.152, 1.402, 20.826], [7.652, 3.924, 20.634], [2.041, 5.137, 17.892], [9.229, 6.775, 17.48], [7.775, 3.943, 18.47], [0.679, 3.865, 18.516], [4.209, 9.361, 18.558], [4.412, 5.588, 17.372], [5.017, 4.163, 13.452], [0.653, 10.43, 22.216], [7.654, 10.429, 22.214], [9.404, 1.079, 22.646], [7.598, 4.3, 14.031], [9.372, 10.509, 18.886], [5.933, 8.014, 18.914], [9.412, 1.347, 17.342], [9.308, 8.03, 19.033], [7.654, 1.4, 20.827], [2.499, 6.917, 17.118], [4.034, 3.816, 18.305], [9.402, 9.138, 22.584], [0.605, 9.344, 18.518], [2.463, 7.928, 18.945], [7.655, 5.182, 22.214], [5.743, 10.54, 18.358], [9.402, 6.332, 22.643], [2.49, 10.475, 18.458], [0.654, 5.181, 22.22], [2.357, 2.75, 19.024], [5.902, 3.892, 22.586], [4.133, 8.166, 16.888], [0.654, 1.398, 20.826], [0.655, 6.646, 20.827], [2.402, 3.891, 22.591], [9.405, 7.765, 21.114], [4.144, 9.176, 20.632], [9.398, 2.643, 19.013], [4.152, 6.65, 20.826], [5.916, 3.168, 18.845], [2.84, 10.612, 15.553], [7.837, 8.057, 14.629], [0.607, 2.676, 16.876], [2.976, 5.018, 12.213], [7.35, 5.705, 17.714], [2.85, 8.148, 10.79], [8.992, 4.174, 15.241], [6.275, 5.726, 13.576], [4.073, 0.835, 14.166], [0.434, 10.583, 16.906], [6.149, 1.268, 16.523], [1.772, 7.214, 15.128], [6.635, 8.204, 13.147], [10.518, 8.553, 12.193], [2.325, 9.097, 14.219], [5.864, 1.486, 14.693]]}, "run_times": ["melt and quench of 2 cells with the learned potential PET-MAD, 64 runs (159 atoms): 2,486 to 4,878 s each on 4 vCPUs (AMD EPYC, Intel Xeon).", "r²SCAN relaxation, 127 runs (159 atoms): 87 to 1,360 s each on 16 vCPUs (AMD EPYC, Intel Xeon).", "HSE06 single point, 4 runs (159 atoms): 569 to 758 s each on 16 vCPUs (Intel Xeon)."]}